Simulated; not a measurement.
{"formula": "CuNb4Te2Se6", "space_group": "C2/m", "property": "band gap", "method": {"name": "HSE06, without phonons or spin–orbit coupling", "program": "dft", "known_error": "In our tests HSE06 left no gap in two magnets that are measured to have one of about 1 eV or more."}, "notes": ["The calculation keeps the crystal's symmetry, so it could miss a gap that needs orbitals or charges to order, or atoms to pair.", "Spin–orbit coupling, which is left out, can open a gap in a partly filled 4d or 5d shell.", "An atomic sphere holds only a third to three quarters of a 4d or 5d ion's spin."], "caution": "The crystal's structure or ground state is in some doubt; see the notes after the results.", "structure": {"cell": {"a": 26.968, "b": 3.542, "c": 6.1, "beta": 101.11}, "sites": [["Cu", "2a", 0, 0, 0], ["Nb", "4i", 0.1181, 0, 0.1], ["Nb", "4i", 0.3817, 0, 0.3853], ["Te", "4i", 0.1911, 0, 0.8363], ["Se", "4i", 0.0563, 0, 0.7125], ["Se", "4i", 0.3211, 0, 0.6739], ["Se", "4i", 0.4434, 0, 0.7748]], "relaxed_in": "r²SCAN+rVV10", "starting_structure": "a calculated one, made by putting other elements into a structure from the Materials Project or the Crystallography Open Database and relaxing it with the learned potential PET-OMat"}, "values": {"band_gap_eV": 0.0, "sizes_of_the_largest_moments_within_atomic_spheres_μB": {"Nb": 0.39}}, "ground_state": {"method": "r²SCAN+rVV10", "program": "dft", "energy_above_hull_meV_per_atom": 42, "band_gap_eV": 0.0, "band_gap_with_spin_orbit_eV": 0.0, "magnetic_order": "antiferromagnetic", "kind_of_order_is_decided_in_this_method": false}, "notes_on_the_results": {"notes": ["The remaining notes are on the crystal's structure and ground state.", "The magnetic order is undecided, since the lowest states are too close to rank with confidence. Only some starts reach its moments, and DFT often gives such a metal moments that the real one lacks, so this one's may not be real."]}, "run_times": {"this_property": ["HSE06 single point with band energies, 2 runs (26 atoms, 20 k-points, bands at 11 k-points, spin-polarised): 3.4 to 4.8 min each on 32 vCPUs (AMD EPYC).", "PBEsol+U single point, 4 runs (26 atoms, 10 k-points, spin-polarised): 31 to 34 s each on 4 vCPUs (AMD EPYC), summing to 2.2 min.", "PBEsol+U search for the lowest filling of the orbitals (26 atoms, 10 k-points, spin-polarised, light settings): 6.1 min on 16 vCPUs (AMD EPYC).", "Together these used 6.1 vCPU-hours."]}}